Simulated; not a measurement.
{"formula": "TiCr5Ga2", "space_group": "P-4m2", "property": "magnetic moments under pressure", "method": {"name": "r²SCAN, from cells of slightly less and more volume with the shape and atoms relaxed, at 0 K", "program": "dft", "known_error": "In our tests of r²SCAN on three strongly magnetic metals, the net moment's fall with pressure was within 12% of the measured one in two of them, but three times too small in YFe₂, and in 29 crystals whose d ln m/d ln V was 1 or more, another meta-GGA found no magnetic order in half, and typically differed by a factor of two in the rest."}, "notes": ["r²SCAN can give V, Cr or Mn moments that are too large, or that the real metal lacks, and may then make it far too soft. In one test, on ten metals in which a third or more of the atoms were of those elements and had at least 1 μB, three bulk moduli were 24 to 43% below the measured ones, and the rest within 18%.", "The remaining notes are on the crystal's structure and ground state.", "r²SCAN puts the magnetic metals Cr, Fe and Co too low in energy beside many of their compounds, so one that has been made can seem unstable, most of all where that element is among its competing phases.", "r²SCAN can give a metal moments that are too large, or that the real one lacks, and can choose the wrong order.", "r²SCAN's large moments on Cr made several metals' volumes over 5% too large in our tests."], "caution": "The crystal's structure or ground state is in some doubt; see the notes after the results.", "values": {"log_moment_slope_with_log_volume": 1.21, "hydrostatic_bulk_modulus_GPa": 95.4}, "structure": {"cell": {"a": 4.893, "c": 4.815}, "sites": [["Ti", "1a", 0, 0, 0], ["Cr", "1d", 0, 0, 0.5], ["Cr", "4k", 0.2503, 0.5, 0.2484], ["Ga", "2g", 0, 0.5, 0.7438]], "relaxed_in": "r²SCAN", "starting_structure": "a calculated one from the Open Quantum Materials Database"}, "ground_state": {"method": "r²SCAN", "program": "dft", "energy_above_hull_meV_per_atom": 125, "magnetic_order": "ferrimagnetic", "kind_of_order_is_decided_in_this_method": false}, "notes_on_the_results": {"notes": ["With 2% less and more volume (steps of 0.02 in ln V), and the shape and atoms relaxed, in the same magnetic order, the pressure changes by +1.99 and −1.83 GPa, which is a bulk modulus of 95.4 GPa. Each 1% of volume changes a by 0.31% and c by 0.38%.", "The integral of the spin density's size, which is 2.18 μB per atom, changes by −2.48% when squeezed and by +2.36% when stretched, so d ln m/d ln V is 1.21. The net moment changes by −0.051 and +0.047 μB per formula unit.", "The remaining notes are on the crystal's structure and ground state.", "The magnetic order is undecided, since most of the net moment is that of Cr spins, alone or in chains or layers, on which the other spins' couplings largely cancel, and no order was obtained that differs only in that these alternate.", "In its magnetic order, a distortion strains the crystal by up to 0.5% and shifts atoms by up to 0.08 Å, which is averaged out in the structure that is given."]}, "run_times": {"this_property": ["r²SCAN relaxation in a fixed cell, 7 runs (8 atoms, 700 k-points, spin-polarised): from 39 s (1 step) to 81 s (5 steps) on 16 vCPUs, summing to 7.7 min."]}}